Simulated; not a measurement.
{"formula": "TlNpVBr6", "space_group": "P-31c", "property": "relaxed structure and formation energy", "method": {"name": "r²SCAN+U+rVV10 (U = 1 eV on V)", "program": "dft", "known_error": "On oxides and halides with a U in our tests, it missed measured formation enthalpies by 0.03 eV per atom and volumes by 2% on average."}, "notes": ["A learned potential took the relaxation's first steps, and DFT finished it. No distortion of lower symmetry was looked for, except any that an order of spins or orbitals brings, so the crystal may be unstable against one.", "The values with spin–orbit coupling rest on a further run, with no atom moved and the spins started along c. All the others leave it out. With Pa to Cm we haven't tested the coupling's effect on the formation energy against measurement, and it can differ much between functionals and between programs.", "The hull is built from a list of measured and predicted phases of these elements, in the same method. Most of those were relaxed by a learned potential and then loosely by DFT, which in a few left the potential's cell as it was.", "The energies of the metals with a U, and of O₂, F₂ and Cl₂, each have a shift that is fitted to measured formation enthalpies.", "Our list of phases has no other structure of this formula, so none was compared.", "A partly filled 5f shell has several states in r²SCAN, and a calculation can end in one that is up to 0.1 eV per atom above the lowest, with another gap and another ranking of the magnetic orders.", "The moments on neptunium are the spins alone, without the orbital moment, which opposes the spin and is usually as large or larger. The real moments on neptunium, and their order, may be quite different, or they may vanish.", "Neptunium has no stable isotope, so this crystal is radioactive.", "Its gap is called direct or indirect in the zone of the magnetic cell, which is twice as large as the crystal's primitive cell and folds its bands. r²SCAN puts the filled 5f levels of neptunium too high and the empty ones too low, so the real gap may be much wider than r²SCAN's, as it was by 1.5 to 2 eV in our tests of three dioxides.", "With spin–orbit coupling a gap in r²SCAN+U+rVV10 is usually too narrow, so it needn't be nearer the real one than the gap without.", "r²SCAN+U+rVV10 can choose the wrong magnetic order, or give one to a crystal that really has none."], "caution": "Some of these results are doubtful; see the notes after them.", "values": {"formation_energy_eV_per_atom": -1.421, "energy_above_hull_meV_per_atom": 76, "band_gap_eV": 1.9, "gap_is_direct": false, "least_direct_gap_eV": 1.92, "density_g_per_cm3": 5.21, "volume_Å3_per_atom": 34.39, "magnetic_order": "antiferromagnetic", "kind_of_order_is_decided_in_this_method": true, "net_moment_μB_per_formula_unit": 0.0, "formation_energy_with_spin_orbit_eV_per_atom": -1.375, "band_gap_with_spin_orbit_eV": 1.74, "dimensions_of_bonding": 3, "is_polar": false, "nearest_neighbours_Å": {"V–Br": 2.66, "Np–Br": 2.89, "Tl–Br": 3.25}, "neighbours": {"Tl": "6 Br at 3.25 Å [TlBr₆ octahedron]", "Np": "6 Br at 2.89 Å [NpBr₆ octahedron, angles 79 to 96°]", "V": "6 Br at 2.66 Å [VBr₆ octahedron, angles 88 to 96°]", "Br": "1 V at 2.66 Å, 1 Np at 2.89 Å and 1 Tl at 3.25 Å"}, "lowest_mixture_of_other_formulas": [{"formula": "Tl2NpBr5", "space_group": "Pnma", "share_of_atoms": 0.444, "formation_energy_eV_per_atom": -1.484, "structure_is_by_analogy": true}, {"formula": "VBr2", "space_group": "P-3m1", "share_of_atoms": 0.333, "formation_energy_eV_per_atom": -1.209, "structure_is_from": "the Materials Project"}, {"formula": "NpBr3", "space_group": "P6_3/m", "share_of_atoms": 0.222, "formation_energy_eV_per_atom": -1.952, "structure_is_from": "the Materials Project"}], "energy_above_that_mixture_meV_per_atom": 76}, "structure": {"cell": {"a": 7.175, "c": 13.883}, "sites": [["Tl", "2b", 0, 0, 0], ["Np", "2c", "1/3", "2/3", 0.25], ["V", "2d", "2/3", "1/3", 0.25], ["Br", "12i", 0.025, 0.3804, 0.6357]], "relaxed_in": "r²SCAN+U+rVV10 (U = 1 eV on V)", "before_relaxation": {"source": "a calculated one from the Alexandria database", "space_group": "P-31c", "cell": {"a": 7.074, "c": 15.052}, "sites": [["Tl", "2b", 0, 0, 0], ["Np", "2c", "1/3", "2/3", 0.25], ["V", "2d", "2/3", "1/3", 0.25], ["Br", "12i", 0.0268, 0.3756, 0.6435]]}}, "notes_on_the_results": {"notes": ["Through its 6 Br, Tl shares corners with 6 Np and 6 V. Through its 6 Br, Np shares edges with 3 V, and corners with 6 Tl. Through its 6 Br, V shares edges with 3 Np, and corners with 6 Tl.", "The formation energy is relative to hcp Tl, α-Np, V's fitted energy and solid Br₂.", "In its magnetic order, a distortion strains the crystal by up to 1.1% and shifts atoms by up to 0.06 Å, which is averaged out in the structure that is given.", "Occupations of the d shells' natural orbitals, out of 1 for each spin, with U = 1 eV on V: V, majority 0.99 × 3, 0.17, 0.16 and minority 0.13 × 2, 0.03 × 3.", "Its band edges weren't searched for again with spin–orbit coupling, so its gap with that may be too wide."]}, "run_times": {"relaxation_and_ground_state": ["The learned potential PET-OMat, first guess at the structure, which DFT may not use (18 atoms): 11 s on 4 vCPUs (Intel Xeon).", "r²SCAN+U+rVV10 single point, 20 runs (spin-polarised): from 35 s (18 atoms, 32 k-points, light settings) to 7.7 min (36 atoms, 16 k-points, light settings) on 16 vCPUs (Intel Xeon), summing to 36 min.", "r²SCAN+U+rVV10 relaxation, 5 runs (18 atoms, spin-polarised): from 1.9 min (75 k-points, 2 steps) to 8.2 min (32 k-points, 12 steps) on 16 vCPUs, summing to 20 min.", "r²SCAN+U+rVV10 relaxation, 2 runs (36 atoms, spin-polarised): 21 min (48 k-points, 2 steps) and 25 min (12 k-points, 10 steps) on 32 vCPUs (Intel Xeon).", "r²SCAN+U+rVV10 relaxation, with its SCF unconverged, 2 runs (36 atoms, spin-polarised): 17 min (12 k-points, 7 steps) and 40 min (48 k-points, 6 steps) on 16 vCPUs (Intel Xeon).", "r²SCAN+U+rVV10 single point with band energies, 4 runs (36 atoms, spin-polarised): from 3.7 min (8 k-points, bands at 13 k-points) to 12 min (48 k-points, bands at 77 k-points) on 16 vCPUs, summing to 30 min.", "r²SCAN+U+rVV10+SOC single point with band energies (36 atoms, 8 k-points, bands at 13 k-points): 25 min on 32 vCPUs (Intel Xeon).", "Together these used 77 vCPU-hours."]}}